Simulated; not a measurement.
{"formula": "BaZn2", "space_group": "C2/m", "property": "orbital make-up of the electronic states", "method": {"name": "r²SCAN, with Löwdin's projections of the states", "program": "our DFT code", "known_error": "In our tests on 61 crystals, our DFT code and VASP agreed within 0.05 eV on a centre and 1 point on a share nine times in ten, but another choice of orbitals often changes a share by 10 to 60% of itself, and typically moves a centre by 0.1 eV, or by 0.3 for an early metal's d and 0.7 for a metal's p."}, "notes": ["Our DFT code projects the states on free atoms' orbitals, made orthogonal by Löwdin's method, and our own script averages over energy, so counts and shares are approximate.", "A shell's centre is the mean energy of the middle 80% of its filled states, over all its element's atoms, and its marks are the means around their 10% and 90% points. Its count includes its share of the bonds, so a formally empty shell has one too.", "In our tests against measurement (in arXiv:1505.05245 and arXiv:2007.11150), r²SCAN put the d states of Zn and Cd 1.6 to 3.2 eV too high.", "Energies are from the Fermi level, and states are counted down to −17 eV. A shell may have gaps between its marks, so its centre is a mean and needn't be a level. Weight in a distant band can pull a mark far out, and the centre too.", "Densities of states are of both spins, and are converged to about 5%, except beside narrow peaks and in dips. Those at the Fermi level are averaged over about 0.1 eV, so beside a steep edge they take in its tail.", "The empty d shell of Ba is projected on for the shares, and not for the counts.", "The d shell of Ba is wide enough to take in part of the neighbours' states, so its weight at the Fermi level can be too high.", "These states are calculated without spin–orbit coupling, which would split Ba 5p."], "caution": "Some of these results are doubtful; see the notes after them.", "structure": {"cell": {"a": 12.304, "b": 4.489, "c": 7.689, "beta": 127.08}, "sites": [["Ba", "4i", 0.0599, 0, 0.3063], ["Zn", "4i", 0.2969, 0, 0.8887], ["Zn", "4i", 0.3104, 0, 0.2313]], "relaxed_in": "r²SCAN", "starting_structure": "a calculated one from the Alexandria database"}, "values": {"filled_shells": {"Ba 5p": {"electrons_per_atom": 6.0, "centre_eV": -14.13, "lower_mark_eV": -14.4, "upper_mark_eV": -13.9}, "Zn 3d": {"electrons_per_atom": 10.0, "centre_eV": -7.28, "lower_mark_eV": -7.7, "upper_mark_eV": -6.8}}, "states_at_the_fermi_level_per_eV_per_atom": 0.43, "mean_states_per_eV_per_atom_in_ranges_from_the_fermi_level": {"−1.5 to 0 eV": 0.54, "−0.3 to 0 eV": 0.55, "0 to 0.3 eV": 0.57, "0 to 1.5 eV": 0.65}, "shares_at_the_fermi_level_percent": {"Ba 5d": 51, "Zn 3d": 1, "the rest": 49}, "states_at_the_fermi_level_per_eV_per_atom_of_its_element": {"Ba 5d": 0.66, "Zn 3d": 0.004}}, "ground_state": {"method": "r²SCAN", "program": "our DFT code", "energy_above_hull_meV_per_atom": 13, "magnetic_order": "none"}, "notes_on_the_results": {"notes": ["Within 1.5 eV of the Fermi level the density of states, per eV and atom and averaged over about 0.1 eV, is highest (0.92) at −0.35 eV. It stays above half of that from −1.08 to −0.12 eV. Within 1.5 eV of the Fermi level it is lowest (0.28) at the lower end of that range.", "The rest of the states lies in shells that aren't named, such as most elements' outer s, or in no orbital, as between the atoms. At the Fermi level it is so large that the named shells are a poor description. Most metals' empty p shells aren't projected on, so their neighbours' counts and shares take in part of that weight."]}, "run_times": {"this_property": ["Our DFT code, r²SCAN single point with density of states, 2 runs (6 atoms, 9×9×9 k-mesh, 17×17×17 k-mesh for the density of states): 95 s to 2.3 min each on 16 vCPUs (Intel Xeon).", "Of these, the runs added for the analysis of the shells (methods run: r²SCAN) used 37 vCPU-minutes.", "Of these, the runs added for the analysis of the Fermi level (methods run: r²SCAN) used 25 vCPU-minutes.", "A calculation may also rest on runs that weren't added for it."]}}